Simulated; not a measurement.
{"formula": "TlInTe2", "space_group": "I4/mcm", "property": "an insulator's quasiparticle gap, as photoemission measures it", "method": {"name": "G₀W₀, starting from the crystal as relaxed in r²SCAN+rVV10", "program": "dft", "settings": {"start": "HSE06"}, "as_run": ["G₀W₀ from HSE06, by the DFT code, on the structure that r²SCAN+rVV10 relaxed in the DFT code, with the screening's full dependence on frequency and without spin–orbit coupling or phonons."], "by_quantity": ["band gap, least direct gap: G₀W₀ from HSE06"], "in_general": "One step of many-body perturbation theory corrects a starting functional's band edges for screened exchange and correlation. Excitons, phonons and spin–orbit coupling, which usually lower absorption edges, are left out. Started from r²SCAN it averaged 0.1 eV above 24 simple solids' measured gaps, and started from HSE06 0.3, scattering by 0.2. From r²SCAN, shallow filled d levels left gaps too narrow, by 1.4 eV in CuCl and 0.5 in ZnO, probably partly because our basis is incomplete. The DFT code calculates the quasiparticle levels. Our own scripts extrapolate them in plane waves and k-points, interpolate the corrections onto the crystal's denser bands, and for heavy atoms may estimate spin–orbit coupling from its effect in r²SCAN."}, "notes": ["G₀W₀ from HSE06, by the DFT code, on the structure that r²SCAN+rVV10 relaxed in the DFT code, with the screening's full dependence on frequency and without spin–orbit coupling or phonons."], "caution": "Some of these results are doubtful; see the notes after them.", "values": {"band_gap_by_G₀W₀_from_HSE06_in_eV": 1.26, "least_direct_gap_by_G₀W₀_from_HSE06_in_eV": 1.44, "excess_of_the_least_direct_gap_over_the_band_gap_by_G₀W₀_from_HSE06_in_eV": 0.18}, "structure": {"cell": {"a": 8.525, "c": 7.22}, "sites": [["Tl", "4a", 0, 0, 0.25], ["In", "4b", 0, 0.5, 0.25], ["Te", "8h", 0.1803, 0.6803, 0]], "relaxed_in": "r²SCAN+rVV10", "starting_structure": "a measured one from the Crystallography Open Database"}, "notes_on_the_results": {"notes": ["Band gap by G₀W₀: 1.26 eV, indirect, from the zone-boundary point k = (1, 0, 0) to a point near k = (0.5, 0.5, 0.26). The least direct gap is 1.44 eV, at a point near k = (1, 0, 0.11). Here k is in the reciprocal axes of the conventional cell.", "In HSE06, G₀W₀'s two edge states lie 0.94 eV apart. With bare exact exchange in place of HSE06's exchange and correlation they would lie 5.0 eV apart, so screening takes back 3.7 eV. The quasiparticles' weights Z are 0.79 at the top and 0.80 at the bottom.", "Convergence: 64 k-points, with the screening and the empty bands cut off at 100 eV, give an unconverged 1.22 eV. Extrapolating the mesh, from 32 and 64 points, changes that by −0.02 eV. Extrapolating the basis, by runs with harder PAW files and cutoffs of up to 260 eV on a coarser mesh, from r²SCAN, and by a remainder that is fitted to higher cutoffs in small cells, changes it by +0.06 eV. An edge lies between the mesh's points, where the correction is interpolated. The numerical error is about ±0.08 eV, mostly from interpolating between the mesh's k-points.", "Spin–orbit coupling narrows r²SCAN's gap by 0.09 eV."], "on_the_method": {"caveats": ["An edge lies between the mesh's points, where the correction is interpolated. The numerical error is about ±0.08 eV, mostly from interpolating between the mesh's k-points."], "uncertainty_of_the_calculation": {"band gap": "0.08 eV"}}}, "run_times": {"this_calculation": ["G₀W₀@HSE06 quasiparticle energies with their ground state, 2 runs (8 atoms, 654 bands, 100 eV screening cutoff): 5.8 min (32 k-points) and 7.9 min (4×4×4 k-mesh) on 16 vCPUs (AMD EPYC).", "G₀W₀@r²SCAN quasiparticle energies with their ground state, 3 runs (8 atoms, 4 k-points): from 94 s (654 bands, 100 eV screening cutoff) to 9.2 min (1,337 bands, 165 eV screening cutoff) on 4 vCPUs (Intel Xeon), summing to 14 min.", "G₀W₀@r²SCAN quasiparticle energies with their ground state (8 atoms, 4 k-points, 2,571 bands, 260 eV screening cutoff): 9.8 min on 16 vCPUs (Intel Xeon).", "r²SCAN single point, 2 runs (8 atoms): 7 s (32 k-points) and 12 s (144 k-points) on 4 vCPUs (Intel Xeon).", "r²SCAN single point with band energies, 7 runs (8 atoms, 5×5×5 k-mesh): from 8 s (bands at 10 k-points) to 21 s (bands at 60 k-points) on 4 vCPUs (Intel Xeon), summing to 71 s.", "r²SCAN+SOC single point with band energies (8 atoms, 4×4×4 k-mesh, with a search for the band edges over many further k-points): 2.4 min on 16 vCPUs (Intel Xeon).", "Together these used 7.9 vCPU-hours."]}}